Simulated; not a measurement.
{"formula": "MoO3", "space_group": "Cmcm", "property": "band gap under pressure", "method": {"name": "r²SCAN+rVV10, from cells of slightly less and more volume with the shape and atoms relaxed, at 0 K", "program": "dft", "known_error": "In our tests of r²SCAN on nine mostly stiff crystals without moments, the gap's dE/d ln V was on average 1.0 eV from the measured one and its dE/dP 7 meV per GPa, though a soft crystal's error per GPa can be many times that."}, "notes": ["Its molecules, chains or layers are only weakly bound to one another, so the modulus, and any slope per GPa, is rough."], "caution": "Some of these results are doubtful; see the notes after them.", "structure": {"cell": {"a": 3.744, "b": 14.083, "c": 3.725}, "sites": [["Mo", "4c", 0, 0.1058, 0.25], ["O", "4c", 0, 0.2239, 0.25], ["O", "4c", 0, 0.5847, 0.25], ["O", "4c", 0, 0.931, 0.25]], "relaxed_in": "r²SCAN+rVV10", "starting_structure": "a calculated one from the Materials Project"}, "values": {"gap_slope_with_pressure_meV_per_GPa": -3.9, "gap_slope_with_log_volume_eV": 0.15, "least_direct_gap_slope_with_log_volume_eV": -0.04, "hydrostatic_bulk_modulus_GPa": 37.3}, "ground_state": {"method": "r²SCAN+rVV10", "program": "dft", "energy_above_hull_meV_per_atom": 47, "band_gap_eV": 0.34, "magnetic_order": "none"}, "notes_on_the_results": {"notes": ["With 1% less and more volume (steps of 0.01 in ln V), and the shape and atoms relaxed, the pressure changes by +0.40 and −0.35 GPa, which is a bulk modulus of 37.3 GPa. Each 1% of volume changes a by 0.04%, b by 0.96% and c by 0.00%.", "The r²SCAN+rVV10 gap changes by −2 meV when squeezed and by +1 meV when stretched, so dE/d ln V is 0.15 eV and dE/dP is −3.9 meV per GPa.", "The least direct gap changes by +1 meV when squeezed and by 0 meV when stretched, so its dE/d ln V is −0.04 eV and its dE/dP is 1.0 meV per GPa.", "A small strain leads to a lower energy, so the structure may be unstable, and these results are for it with its symmetry kept.", "A slope of under 1 eV in the volume is within the method's error, so even its sign is unsure.", "The remaining notes are on the crystal's structure and ground state.", "The crystal lies 47 meV per atom above another structure of this formula, in space group P2_1/c.", "In r²SCAN+rVV10, a gap as narrow as this crystal's is often half the real one, or less."]}, "run_times": {"this_property": ["r²SCAN+rVV10 relaxation in a fixed cell, 6 runs (8 atoms, 384 k-points): from 4 s (1 step) to 22 s (6 steps) on 16 vCPUs, summing to 66 s.", "r²SCAN+rVV10 single point with band energies, 3 runs (8 atoms, 280 k-points): from 5 s (bands at 62 k-points) to 6 s (bands at 64 k-points) on 4 vCPUs (AMD EPYC), summing to 16 s.", "Together these used 19 vCPU-minutes."]}}